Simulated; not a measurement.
{"formula": "Ba4SbAsO", "space_group": "Cmcm", "property": "large polarons", "method": {"name": "r²SCAN+rVV10, by Fröhlich's model and Feynman's solution of it, from the band masses, the Born charges and the vibrations at Γ, with the response to a field in r²SCAN", "program": "dft", "known_error": "In our tests on six simple semiconductors and halides, the electrons' coupling lay within 20% of the value that follows from measurements in five (listed by Devreese, arXiv:cond-mat/0004497) and was half of it in CuCl (whose measured phonon we took from memory), and holes, edges of d or f bands and compounds of Pb, Bi or Po weren't tested."}, "notes": ["Spin–orbit coupling is left out. Where an edge is made of the levels of Sb or As, other than s levels, it can change that carrier's mass severalfold, and the other values change with the mass.", "Masses are in electron masses, at the polar phonons' energy from each band edge, and α is the Fröhlich coupling. The model leaves out short-range forces, which can trap a carrier whatever its α.", "Here k is in the reciprocal vectors of the cell that is given.", "The remaining notes are on the crystal's structure and ground state.", "Without spin–orbit coupling, a narrow gap in r²SCAN+rVV10 of a compound of Sb, Te, Hg or Tl can be too wide as well as too narrow.", "With spin–orbit coupling a gap in r²SCAN+rVV10 is usually too narrow, so it needn't be nearer the real one than the gap without."], "caution": "Some of these results are doubtful; see the notes after them.", "structure": {"cell": {"a": 7.315, "b": 17.882, "c": 7.348}, "sites": [["Ba", "4c", 0, 0.0669, 0.25], ["Ba", "4c", 0, 0.4161, 0.25], ["Ba", "8d", 0.25, 0.25, 0], ["Sb", "4c", 0, 0.6104, 0.25], ["As", "4c", 0, 0.8834, 0.25], ["O", "4c", 0, 0.2621, 0.25]], "relaxed_in": "r²SCAN+rVV10", "starting_structure": "a calculated one from the Alexandria database"}, "values": {"electron_frohlich_coupling": null, "electron_polaron_binding_meV": null, "electron_polaron_mass_m_e": null, "hole_frohlich_coupling": null, "hole_polaron_binding_meV": null, "hole_polaron_mass_m_e": null, "mean_longitudinal_polar_phonon_meV": null}, "ground_state": {"method": "r²SCAN+rVV10", "program": "dft", "energy_above_hull_meV_per_atom": 14, "magnetic_order": "none"}, "notes_on_the_results": {"notes": ["A vibration at Γ is too near zero to tell whether the crystal would distort. It lies at 20i cm⁻¹, and its kinetic energy is 89% Ba and 11% As.", "ε∞ is 7.82. What follows is for the undistorted crystal, and leaves out any vibration that stays imaginary with the long wave's own field. By the others, 1/ε∞ − 1/ε₀, as a mean over directions, is 0.101. The longitudinal polar modes that screen most lie between 10 and 34 meV. One mean stands for them only roughly. Of all this, only ε∞ counts as a value.", "Electrons, at the zone-boundary point k = (0, 1, 0): the conductivity mass is 0.25, and α uses ⟨√m⟩² = 0.27. Summed over the polar modes, α is 1.46, and with a mean phonon of 19 meV the length √(ħ/2mω) is 26.8 Å. The polaron is bound by 28.9 meV, and its mass is 0.33. With the band's anisotropy, the coupling is taken to add to the polaron's mass as α = 1.63 would in a round band. By direction and band, the masses run from about 0.18 to 0.80 or more, so one mass stands for them only roughly. None of these numbers for the electrons counts as a value, since the crystal may distort.", "Holes, at the zone-boundary point k = (0, 1, 0): the conductivity mass is 0.36, and α uses ⟨√m⟩² = 0.44, over 2 bands. Summed over the polar modes, α is 1.86, and with a mean phonon of 19 meV the length √(ħ/2mω) is 21.1 Å. The polaron is bound by 37.0 meV, and its mass is 0.57. With the band's anisotropy, the coupling is taken to add to the polaron's mass as α = 2.33 would in a round band. The bands' mixing, which is left out, would make the polaron heavier. By direction and band, the masses run from about 0.16 to 2.1 or more, so one mass stands for them only roughly. None of these numbers for the holes counts as a value, since the crystal may distort.", "With so narrow a calculated gap, ε∞ and a light band's mass can be far off, and the polarons' values with them.", "The remaining notes are on the crystal's structure and ground state.", "The crystal lies 14 meV per atom above another structure of this formula, one from OQMD in space group I4mm."]}, "run_times": {"this_property": ["r²SCAN+rVV10 finite-difference Γ-point phonons with their ground state, 2 runs (14 atoms): 1.7 min (75 k-points) and 3.8 min (200 k-points) on 16 vCPUs (AMD EPYC).", "r²SCAN DFPT permittivity and Born charges with their ground state (14 atoms, 75 k-points, 6×6×6 k-mesh for the density and further k-points of its own for the field's response): 72 s on 16 vCPUs (AMD EPYC).", "r²SCAN+rVV10 single point with band energies (14 atoms, 24 k-points, bands at 56 k-points): 9 s on 16 vCPUs (AMD EPYC).", "Together these used 1.8 vCPU-hours."]}}